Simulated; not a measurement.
{"formula": "CdSnCl4", "space_group": "P2/m", "property": "Mössbauer parameters", "of": {"nucleus": "119Sn"}, "method": {"name": "r²SCAN+rVV10", "program": "dft", "known_error": "In our tests its isomer shifts missed 27 measured ones by 0.12 mm/s on average, and its splittings were typically a quarter off, and too large for tin(II)."}, "notes": ["The parameters are for atoms at rest. Velocities are for the γ ray of 23.87 keV. The splitting has the sign of eQVzz, for the excited level's tabulated quadrupole moment Q of −132 mb (Stone, IAEA, INDC(NDS)-0833, 2021).", "The isomer shift is against CaSnO₃ or SnO₂, from the density at the nucleus by a straight line that is fitted to the measured shifts of 27 sites. How well it ranks similar crystals hasn't been tested.", "Spin–orbit coupling is left out, which can move the gradients at and beside Sn. In our tests it moved some heavy elements' by next to nothing, and Bi's in Bi₂Se₃ by over half.", "The remaining notes are on the crystal's structure and ground state.", "The gap of a halide in r²SCAN+rVV10 is typically 25 to 35% too narrow, by our tests."], "structure": {"cell": {"a": 5.785, "b": 3.96, "c": 7.096, "beta": 91.62}, "sites": [["Cd", "1a", 0, 0, 0], ["Sn", "1f", 0, 0.5, 0.5], ["Cl", "2m", 0.2616, 0, 0.3126], ["Cl", "2n", 0.2436, 0.5, 0.8544]], "relaxed_in": "r²SCAN+rVV10", "starting_structure": "a calculated one from the Alexandria database"}, "values": {"sites": {"Sn": {"isomer_shift_mm_per_s": 4.4, "quadrupole_splitting_mm_per_s": -0.33, "Vzz_1e21_V_per_m2": 3.64, "asymmetry": 0.75, "Vzz_axis": "at 52° to its shortest bond (to Cl)"}}}, "ground_state": {"method": "r²SCAN+rVV10", "program": "dft", "energy_above_hull_meV_per_atom": 63, "magnetic_order": "none"}, "notes_on_the_results": {"notes": ["By Löwdin's projections, Sn's valence shell holds 1.98 s and 1.33 p electrons, of which the p orbital along the axis of Vzz holds 0.40 electrons, and the two across it 0.46 each on average. These counts move charge from anions to cations, so they compare only between sites with like neighbours, and to about 0.03 electron. In our tests an imbalance of under 0.2 electron followed the gradient poorly. In a few test crystals an s electron was worth about +3.6 mm/s of shift, and a p electron −0.4."]}, "run_times": {"this_property": ["r²SCAN+rVV10 single point with electric field gradients (6 atoms, 224 k-points): 21 s on 4 vCPUs (Intel Xeon).", "r²SCAN+rVV10 single point (6 atoms, 224 k-points): 21 s on 4 vCPUs (Intel Xeon).", "Together these used 2.8 vCPU-minutes."]}}